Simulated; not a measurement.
{"formula": "LiTl3Pa2Se6", "space_group": "C2/m", "property": "effective masses", "method": {"name": "r²SCAN+rVV10 without spin–orbit coupling or phonons, as the bare bands' conductivity masses, averaged over each edge's carriers at 300 K", "program": "The DFT code and BoltzTraP2 26.3.1", "known_error": "We have no test on magnets or on bands as narrow as its holes', whose masses depend strongly on the functional, and whose real carriers often hop as small polarons."}, "notes": ["A carrier's mass is the harmonic mean over directions.", "The distance to the next band is the least at one k-point, among the states within 0.1 eV of the edge.", "The masses are averaged over magnetic domains.", "The moments are held in their order, which a real crystal may have lost at 300 K. Another order, even of nearly the same energy, can halve or double a heavy mass.", "Values are capped at 50 mₑ. A heavier mass is only rough, and the interpolation's noise can make it far too light.", "In reality an actinide's 5f bands are much changed by spin–orbit coupling and by correlation, which are left out, so the figures for any edge that is made of them are only a rough guide.", "The remaining notes are on the crystal's structure and ground state.", "Few compounds of Pa have been made, so a missing competing phase is likelier than usual.", "A partly filled 5f shell has several states in r²SCAN, and a calculation can end in one that is up to 0.1 eV per atom above the lowest, with another gap and another ranking of the magnetic orders.", "r²SCAN puts the filled 5f levels of protactinium too high and the empty ones too low, so the real gap may be much wider than r²SCAN's.", "The ground state's band edges weren't searched for again with spin–orbit coupling, so its gap with that may be too wide. The ground state's two gaps alone don't show whether spin–orbit coupling has inverted the bands.", "With spin–orbit coupling a gap in r²SCAN+rVV10 is usually too narrow, unless the bands are inverted, so it needn't be nearer the real one than the gap without.", "r²SCAN+rVV10 can choose the wrong magnetic order, or give one to a crystal that really has none."], "caution": "Some of these results are doubtful; see the notes after them.", "structure": {"cell": {"a": 19.593, "b": 4.215, "c": 8.996, "beta": 111.03}, "sites": [["Li", "2a", 0, 0, 0], ["Tl", "2c", 0, 0, 0.5], ["Tl", "4i", 0.3442, 0, 0.1734], ["Pa", "4i", 0.34, 0, 0.685], ["Se", "4i", 0.1622, 0, 0.1024], ["Se", "4i", 0.1776, 0, 0.5513], ["Se", "4i", 0.4874, 0, 0.7721]], "relaxed_in": "r²SCAN+rVV10", "starting_structure": "a calculated one from the Alexandria database"}, "values": {"electron_mass_mₑ": 2.0, "electron_masses_by_direction_mₑ": {"at 2° from c": 1.3, "along b": 2.3, "at 2° from the normal to the bc plane": 3.6}, "electron_density_of_states_mass_mₑ": 2.2, "effective_density_of_conduction_states_at_300_K_per_cm3": 8.2e+19, "distance_to_the_next_conduction_band_of_its_spin_eV": 0.09, "hole_mass_mₑ": "over 50", "hole_masses_by_direction_mₑ": {"along b": "over 50", "at 6° from the normal to the ab plane": "over 50", "at 6° from a": "over 50"}, "hole_density_of_states_mass_mₑ": 17, "effective_density_of_valence_states_at_300_K_per_cm3": 1.8e+21, "distance_to_the_next_valence_band_of_its_spin_eV": 0.05}, "ground_state": {"method": "r²SCAN+rVV10", "program": "dft", "energy_above_hull_meV_per_atom": 42, "magnetic_order": "antiferromagnetic"}, "notes_on_the_results": {"notes": ["Holes: 110 mₑ along b, 140 at 6° from the normal to the ab plane and 200 at 6° from a, with a harmonic mean of 140. Their density-of-states mass, with all bands and valleys, is 17.2 mₑ. At the edge's own wavevector, the next band of its spin lies 0.08 eV lower. Among the states within 0.1 eV of the edge, that vertical distance falls to about 0.05 eV.", "The gap of these bands, 0.50 eV, is well under HSE06's, 1.99, so their edges may be other states than the real ones, or have other shapes.", "The magnetic cell is twice as large as the crystal's primitive cell. That folds the bands, so the next band can be the same one, brought from another wavevector.", "The remaining notes are on the crystal's structure and ground state.", "The ground state's moments on protactinium are the spins alone, without the orbital moments that spin–orbit coupling brings. The real moments on protactinium, and their order, may be quite different, or they may vanish.", "Against the structure on which the magnetic orders were first compared, the lowest one's relaxation strains the crystal by up to 2.8% and shifts atoms by up to 0.05 Å."]}, "run_times": {"this_property": ["r²SCAN+rVV10 single point with band energies, 5 runs (24 atoms, 144 k-points, spin-polarised): from 3.0 min (bands at 43 k-points) to 8.0 min (bands at 320 k-points) on 16 vCPUs (Intel Xeon), summing to 26 min.", "BoltzTraP2, band interpolation and Boltzmann transport (24 atoms, 18 bands, 330 irreducible k-points): 6 s on 4 vCPUs (AMD EPYC).", "Together these used 6.8 vCPU-hours."]}}